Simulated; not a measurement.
{"formula": "EuSe", "space_group": "Fm-3m", "property": "magnetic ground state among collinear orders", "method": {"name": "r²SCAN+rVV10", "program": "dft", "known_error": "On compounds whose moments are Eu's in our tests, it told rightly whether a magnet has a net moment or is an antiferromagnet in 40 of 65, gave a net moment to 25 of the 51 antiferromagnets, and gave moments to all 6 that have no magnetic order. Its competing phases and elements may have used one too. Put on one zero, their energies agreed within 0.13 meV per atom in nine of ten, but about one magnetic run in fifty ended in another state."}, "notes": ["The moments are spins alone, and a site's is that within a sphere whose radius is about 0.4 of its atom's shortest bond.", "The polarisation is averaged over about 0.1 eV.", "r²SCAN can make the volume of a compound of divalent Eu 5% too small."], "caution": "Some of these results are doubtful; see the notes after them.", "values": {"magnetic_order": "ferromagnetic", "kind_of_order_is_decided_in_this_method": true, "net_moment_μB_per_formula_unit": 7.0, "magnetisation_T": 1.45, "site_moments_μB": {"Eu": 6.83, "Se": -0.07}, "spin_polarisation_at_fermi_level_percent": 93, "list_of_orders": [{"order": "parallel spins", "energy_meV_per_magnetic_atom": 0}, {"order": "spins opposed in 1/4 of the Eu–Eu pairs at 4.30 Å and half at 6.08 Å", "energy_meV_per_magnetic_atom": 12.6}, {"order": "spins opposed in half of the Eu–Eu pairs at 4.30 Å and all at 6.08 Å", "energy_meV_per_magnetic_atom": 22}, {"order": "spins opposed in 2/3 of the Eu–Eu pairs at 4.30 Å and none at 6.08 Å", "energy_meV_per_magnetic_atom": 24}]}, "measured": ["The measured magnetic order is antiferromagnetic, in a ↑↓↑↓ stacking of ferromagnetic (111) planes, at low temperature (quoted by Terry et al., AIP Advances, 2016).", "A real order can be non-collinear, or repeat over a longer distance than any of the few arrangements that are calculated.", "Measured: ordered moment 6.96 μB (NaCl type, for Eu, extrapolated to 0 K).", "Measured: saturation magnetisation 1.32 T.", "Measured: saturation moment per atom 3.5 μB.", "Measured: saturation moment per atom 3.35 μB (0 K).", "Measured: saturation moment per atom 3.5 μB (rock salt, 0 K, saturation magnetisation)."], "structure": {"cell": {"a": 6.078}, "sites": [["Eu", "4a", 0, 0, 0], ["Se", "4b", 0.5, 0.5, 0.5]], "relaxed_in": "r²SCAN+rVV10", "starting_structure": "a measured one from the Crystallography Open Database"}, "ground_state": {"method": "r²SCAN+rVV10", "program": "dft", "energy_above_hull_meV_per_atom": 0}, "notes_on_the_results": {"notes": ["By their coarse meshes of k-points, the list's energies can be several meV off.", "Its volume ends 5% smaller than in the measured structure from which it began, which is beyond the usual error.", "The pairs that Se bridges at over 140° are Eu–Se–Eu at 6.08 Å (180°).", "This is the lowest state found from five collinear starts. The list's distances and energies, per Eu, are from rougher runs with fewer k-points, on the structure relaxed from parallel spins. With the two compared states relaxed and with the full k-points, the best other state of short period lies 22 meV per Eu higher. An order that turns over less often, as with two layers up and two down, lies closer to parallel spins, at +12.6 meV per Eu with the full k-points, but isn't counted as the best other state. The list leaves out further states, from +27 up.", "The minority spin has a gap of 2.46 eV, with the Fermi level within 0.05 eV of its upper edge. r²SCAN puts europium's filled 4f states too high, which often closes a gap, and then makes its magnetic order and spin polarisation unreliable. In that functional the crystal's electrons nearly fill whole bands, so the real one may well be a semiconductor.", "r²SCAN+rVV10 can choose the wrong magnetic order in a metal."]}}